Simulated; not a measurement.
{"fragment": "IrCp(CO)2", "formula": "IrC7H5O2", "covered_by": "(Cp)*, 3 in the cell, or 1.9 a nm²", "abbreviations": {"Cp": "cyclopentadienyl, C5H5"}, "face": "Ir(111)", "about": "Part of a network of reactions for the thermal atomic layer deposition of Ir on itself. The slab was cut from the crystal at rev-vdW-DF2's lattice (a = 3.859 Å), and is 11.1 Å thick, with its lowest 67% of atoms held. In rev-vdW-DF2's tests of this slab with Cl, CO and an adatom, a finer k-mesh than the energies' moved an energy of adsorption by up to 0.02 eV (1.0%), a wider cell (where the site was the same) by 0.05 eV (2.3%), and more held layers by 0.06 eV (2.9%), where the percentages are of those energies' mean size.", "method": "Plane-wave PAW DFT in our DFT code. rev-vdW-DF2 made the structures and vibrations, from starts that learned potentials proposed, and r²SCAN+rVV10, optB88-vdW and RPBE are single points on those structures. optB88-vdW is close kin to rev-vdW-DF2, so their agreement shows little. RPBE has no dispersion, so it binds large fragments too weakly, to the slab and to each other. A star marks what is adsorbed. Energies are electronic, with no zero-point energy unless they say so. PET-MAD ran with D3 dispersion. The slab is Ir150, with its lowest 100 atoms held, in a cell of 1.61 nm² by 30 Å, with a dipole correction. Its k-mesh is 2×2 shifted for structures and 3×3 shifted for energies, which are extrapolated from a Gaussian smearing of 0.2 eV. Each energy had a search for lower electronic states. rev-vdW-DF2's also tested for a magnet, and the other methods have spin only where it found one. In a bond or a structure the slab's atoms are marked (s) and the layer's (l), and z is from the slab's highest atom under the layer alone. Atoms count as bonded within 1.22 times the sum of their covalent radii plus 0.1 Å, and hollows of different stacking aren't told apart. Wavenumbers are with the slab held still, so by the reduced mass the stretch of a bond to one of its atoms is too low, by up to about half where that atom is much the lighter. The layer is held still too, so the stretch of a heavy atom's bond to one of its light atoms can be several times too low. The layer's copies are spectators, and whatever the equation names is added to them. Every structure has that same count, which stay whole on the slab but are arranged anew, and its energy is taken against the layer alone, as its own search arranged it, which needn't be the lowest way. What is added can squeeze the spectators into the rest of a small cell, which can cost more than on a wide face at this coverage. Only a metal atom that is added, bare or in a complex, may bond to spectators, and not if one of its ligands is their like. Any other bond to one counts as another species, and so as another step. Whether such a layer would form, or last at a process's temperature, isn't tested here.", "the_layer_alone_in_rev-vdW-DF2": {"copies_by_their_bonds": {"C to 1 Ir (×5)": 3}}, "known_errors": ["Against 9 binding energies of H, O and small molecules on Ru, Rh and Ir, derived from measurements, the mean absolute error was 0.33 eV (29% of the mean size) in rev-vdW-DF2, 0.49 (43%) in r²SCAN+rVV10, 0.33 (29%) in optB88-vdW and 0.29 (25%) in RPBE. In rev-vdW-DF2, all of them were too strong. RPBE's error is mostly that of NH₃ and two alkanes, which it binds too weakly or not at all. In rev-vdW-DF2, 7 differences between them of over 0.2 eV (0.61 on average) were 25% off, and 100% had the right sign. So rev-vdW-DF2 missed our pass mark (0.2 eV and 25%, with differences under 50% off and 85% right in sign). Trends between faces are barely tested. No measured case had a halogen, a precursor or a large ligand, or was on Mo or a compound.", "In all 26 whole reactions that were checked against tabulated enthalpies (of metal halides, carbonyls and RuO₄), all four methods put the way from the gaseous precursor to the film too far uphill, by a mean 1.6 to 1.9 eV a molecule (47% to 57% of the mean size). Their spread doesn't show this error, and how it's shared among the steps is unknown.", "That check is of clean faces. Among spectators only two values were checked, water's binding among O on Ru and CO's barrier to burning among O on Rh (with 0.44 of a layer, against the measured 0.5), and the mean absolute error was 0.18 eV (20% of the mean size) in rev-vdW-DF2, 0.33 (37%) in r²SCAN+rVV10, 0.18 (21%) in optB88-vdW and 0.27 (30%) in RPBE. These are too few for a pass.", "A lower arrangement may exist. A fragment that is no step's reactant has seldom had such a start.", "Of 161 random states and tops on covered faces, a search twice as long from another seed found one lower by over 0.1 eV for 29 (18%), by 1.12 eV at most, and only a higher one for 25. It found one for 1 of the 2 that had none.", "In 14 random cases with no spin in the narrower cells, VASP's r²SCAN+rVV10 gave the saddles' heights over their two ends within 0.008 eV of this program's on average (1.0% of their mean size), and 0.04 eV at worst."], "search": "The learned potential PET-MAD relaxed 56 starts, and then 32 changes to the lowest. The starts brought the free molecule down onto the layer or into a hole in it, or took its poses from the clean face, so a lower form may lie behind a barrier. Another learned potential relaxed the lowest again. DFT relaxed 4 of the proposed structures.", "reaction": "IrCp(CO)2(g) → IrCp(CO)2*", "its_energy_eV": {"covered": {"rev-vdW-DF2": -3.08, "r²SCAN+rVV10": -3.61, "optB88-vdW": -3.0, "RPBE": -0.25, "range": "3.36 eV, 135% of their mean size (0.61 eV without RPBE)", "signs": "agree"}, "clean": {"rev-vdW-DF2": -3.55, "r²SCAN+rVV10": -4.08, "optB88-vdW": -3.45, "RPBE": -1.36}}, "rise_from_the_clean_face_eV": {"rev-vdW-DF2": 0.48, "r²SCAN+rVV10": 0.47, "optB88-vdW": 0.45, "RPBE": 1.12, "range": "0.67 eV, 106% of their mean size (0.03 eV without RPBE)", "signs": "agree"}, "entrance": "PET-MAD pressed the molecule through the layer onto the slab and lifted it off in several ways, and DFT relaxed only the highest point of the lowest one or two, with the height of its centre held and springs that keep its bonds from stretching far, which can raise it. A point whose layer then moved by over 0.8 Å is passed over, so the easiest way in may be lower. It lay 3.1 Å from the slab, and at -0.66 eV against the free molecule in rev-vdW-DF2. So no clear barrier over the gas was seen, but the potential may hide one further in.", "in_rev-vdW-DF2": {"bonded": "Ir to 3 Ir; C to 1 Ir (×5)", "bonded_on_the_clean_face": "Ir to 3 Ir; C to 1 Ir (×5)", "bonds_to_the_slab_Å": {"Ir1–Ir(s)": [2.57, 2.59, 2.92], "C2–Ir(s)": [2.14], "C4–Ir(s)": [2.18], "C6–Ir(s)": [2.2], "C10–Ir(s)": [2.16], "C14–Ir(s)": [1.99]}, "own_bonds_Å": {"C2–C4": 1.49, "C4–C6": 1.44, "Ir1–C8": 2.13, "C6–C8": 1.51, "C2–C10": 1.52, "C8–C10": 1.52, "Ir1–C12": 1.86, "C12–O13": 1.17, "Ir1–C14": 2.05, "C14–O15": 1.2}, "bader_charge_e": -0.55, "bader_charges_e": {"Ir1": 0.39, "C2": -0.09, "C4": -0.09, "C6": -0.07, "C8": -0.1, "C10": -0.08, "C12": 0.89, "O13": -1.13, "C14": 0.75, "O15": -1.12}, "work_function_eV": {"the_layer_alone": 4.04, "with_it": 4.32}, "wavenumbers_cm-1": "49 66 76 95 145 167 170 224 251 257 340 410 425 435 443 454 485 508 541 599 623 727 739 827 866 889 908 919 942 956 987 1021 1040 1168 1205 1206 1288 1301 1696 1925 2885 2944 3008 3018 3066", "to_the_nearest_spectators_Å": ["O15–H(l) 2.11", "C14–H(l) 2.28", "H11–H(l) 2.53"], "structure_Å": "Ir1 0.00 0.00 1.92; C2 4.20 0.81 1.90; H3 4.89 1.37 2.57; C4 4.25 -0.67 1.98; H5 5.16 -1.21 2.27; C6 2.92 -1.21 2.17; H7 2.76 -2.21 2.57; C8 2.02 -0.07 2.59; H9 1.96 -0.04 3.69; C10 2.73 1.15 2.01; H11 2.49 2.10 2.49; C12 -0.44 1.16 3.30; O13 -0.67 1.98 4.10; C14 -1.66 -1.19 2.06; O15 -2.17 -1.65 3.05; Ir(s) -1.95 -1.17 0.10; Ir(s) 0.76 -1.25 -0.22; Ir(s) -0.65 1.24 -0.23; Ir(s) 4.77 1.17 -0.13; Ir(s) 3.45 -1.26 0.04; Ir(s) 2.08 1.19 -0.05; H(l) -2.15 -3.64 2.37; H(l) -3.60 -0.09 2.55; H(l) 2.02 4.59 2.48"}, "doubts": ["Some of these results are doubtful; see the notes after them."], "notes_on_the_results": {"doubts": ["IrCp(CO)2* has a ring that lies on the surface, and holds its Ir by only one carbon, so it's well on the way to splitting.", "IrCp(CO)2* on the clean face has a ring that lies on the slab, and holds its Ir by only one carbon, so it's well on the way to splitting."]}, "run_times": ["a search for a fragment's layers with the learned potential PET-MAD (230 atoms): 4,885 s on 16 vCPUs (AMD EPYC).", "anneals by molecular dynamics, and relaxations with a learned potential, and not DFT (180 atoms): 146 s on one shared H100.", "relaxations with a learned potential, and not DFT, 2 runs (180 to 195 atoms): 1 to 3 s each on one shared H100.", "rev-vdW-DF2 relaxation of a slab in our DFT code, 8 runs (180 to 195 atoms): 257 to 2,882 s each on 16 vCPUs (AMD EPYC, Intel Xeon).", "a run of our DFT code that needed more memory, 5 runs (180 to 195 atoms): 316 to 1,154 s each on 16 vCPUs (AMD EPYC, Intel Xeon).", "rev-vdW-DF2 single point on a slab in our DFT code, with a search for lower electronic states, 5 runs (180 to 195 atoms): 884 to 5,528 s each on 32 vCPUs (AMD EPYC, Intel Xeon).", "a search for a fragment's poses with the learned potential PET-MAD (165 atoms): 2,507 s on 16 vCPUs (AMD EPYC).", "a search for a fragment's poses among spectators with the learned potential PET-MAD (195 atoms): 1,752 s on 16 vCPUs (AMD EPYC).", "r²SCAN+rVV10 single point on a slab in our DFT code, with a search for lower electronic states, 4 runs (180 to 195 atoms): 746 to 1,523 s each on 16 vCPUs (AMD EPYC, Intel Xeon).", "optB88-vdW single point on a slab in our DFT code, with a search for lower electronic states, 4 runs (180 to 195 atoms): 271 to 731 s each on 16 vCPUs (AMD EPYC, Intel Xeon).", "RPBE single point on a slab in our DFT code, with a search for lower electronic states, 4 runs (180 to 195 atoms): 235 to 799 s each on 16 vCPUs (AMD EPYC, Intel Xeon).", "rev-vdW-DF2 single point on a slab in our DFT code, with a search for lower electronic states, 2 runs (180 atoms): 118 to 192 s each on 16 vCPUs (AMD EPYC, Intel Xeon).", "rev-vdW-DF2 force constants of an adsorbate by finite differences in our DFT code, 3 runs (195 atoms): 2,036 to 3,496 s each on 16 vCPUs (AMD EPYC, Intel Xeon).", "rev-vdW-DF2 relaxation with a molecule's height held in our DFT code, with the learned potential PET-MAD choosing the steps, 2 runs (195 atoms): 866 to 1,249 s each on 16 vCPUs (AMD EPYC, Intel Xeon)."]}